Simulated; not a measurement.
{"formula": "GdCrO4", "space_group": "I4_122", "property": "Bader charges", "method": {"name": "r²SCAN+U (U = 1 eV on Cr), with Bader's analysis of the density", "program": "our DFT code", "known_error": "In our tests on over 100 crystals, our DFT code's and VASP's mean charges of an element differed by 0.01 e in the median, and by about 0.3 e at most, in perchlorates, where our DFT code's match a calculation with all the electrons."}, "notes": ["A Bader charge is not an oxidation state: in a salt it's usually smaller, and in an alloy it also counts how the atoms share the space.", "Our own script averages the atoms' charges, and gives any maximum of the density on a bond between two like atoms of a non-metal or metalloid to those atoms.", "The remaining notes are on the crystal's structure and ground state.", "In our tests on oxides, the gap in r²SCAN with a U missed measured ones by 0.5 eV on average, and was about as often too wide as too narrow.", "r²SCAN+U can choose the wrong magnetic order, or give one to a crystal that really has none.", "With a U, an order of the d orbitals can distort a crystal far more than it really does."], "caution": "The crystal's structure or ground state is in some doubt; see the notes after the results.", "structure": {"cell": {"a": 7.195, "c": 6.306}, "sites": [["Gd", "4a", 0, 0, 0], ["Cr", "4b", 0, 0, 0.5], ["O", "16g", 0.0051, 0.6812, 0.9217]], "relaxed_in": "r²SCAN+U (U = 1 eV on Cr)", "starting_structure": "a measured one from the Crystallography Open Database"}, "values": {"mean_charges_e": {"Gd": 2.25, "Cr": 2.11, "O": -1.09}, "mean_basin_volumes_Å3": {"Gd": 13.9, "Cr": 7.6, "O": 15.0}}, "ground_state": {"method": "r²SCAN+U", "program": "our DFT code", "energy_above_hull_meV_per_atom": 0, "magnetic_order": "ferromagnetic"}, "notes_on_the_results": {"notes": ["The remaining notes are on the crystal's structure and ground state.", "The crystal's structure is within 0.1 Å of space group I4_1/amd.", "The crystal's relaxation began in space group I4_1/amd with 12 atoms in the primitive cell, and didn't keep that symmetry.", "Learned potentials relaxed some other structures of this formula and put them higher, and DFT didn't calculate them, so one may still be lower."]}, "run_times": {"this_property": ["Our DFT code, r²SCAN+U single point with Bader charges (12 atoms, 256 k-points, spin-polarised): 83 s on 4 vCPUs (AMD EPYC)."]}}